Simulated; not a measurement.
{"formula": "Sr3NiInO6", "space_group": "C2/c", "property": "band gap and magnetic moments under pressure", "method": {"name": "r²SCAN+U (U = 2.4 eV on Ni), from cells of slightly less and more volume with the shape and atoms relaxed, at 0 K", "program": "dft", "known_error": "In our tests of r²SCAN on nine mostly stiff crystals without moments, the gap's dE/d ln V was on average 1.0 eV from the measured one and its dE/dP 7 meV per GPa, though a soft crystal's error per GPa can be many times that, and those tests say nothing of a magnet's slopes."}, "notes": ["The remaining notes are on the crystal's structure and ground state.", "In our tests on oxides, the gap in r²SCAN with a U missed measured ones by 0.5 eV on average, and was about as often too wide as too narrow.", "r²SCAN+U can choose the wrong magnetic order, or give one to a crystal that really has none.", "With a U, an order of the d orbitals can distort a crystal far more than it really does."], "caution": "Some of these results are doubtful; see the notes after them.", "structure": {"cell": {"a": 9.063, "b": 9.616, "c": 6.85, "beta": 92.45}, "sites": [["Sr", "4e", 0, 0.1192, 0.25], ["Sr", "8f", 0.1864, 0.4333, 0.3794], ["Ni", "4c", 0.25, 0.25, 0], ["In", "4e", 0, 0.7446, 0.25], ["O", "8f", 0.0696, 0.3469, 0.0452], ["O", "8f", 0.1258, 0.0929, 0.9135], ["O", "8f", 0.2221, 0.3214, 0.7048]], "relaxed_in": "r²SCAN+U (U = 2.4 eV on Ni)", "starting_structure": "a calculated one from the Materials Project"}, "values": {"gap_slope_with_pressure_meV_per_GPa": 0.6, "gap_slope_with_log_volume_eV": -0.07, "least_direct_gap_slope_with_log_volume_eV": -0.09, "log_moment_slope_with_log_volume": 0.89, "hydrostatic_bulk_modulus_GPa": 118}, "ground_state": {"method": "r²SCAN+U", "program": "dft", "energy_above_hull_meV_per_atom": 0, "band_gap_eV": 0.83, "magnetic_order": "ferromagnetic", "kind_of_order_is_decided_in_this_method": false}, "notes_on_the_results": {"notes": ["With 2% less and more volume (steps of 0.02 in ln V), and the shape and atoms relaxed, in the same magnetic order, the pressure changes by +2.48 and −2.26 GPa, which is a bulk modulus of 118 GPa. Each 1% of volume changes a by 0.28%, b by 0.38% and c by 0.34%, and the angles too.", "The r²SCAN+U gap changes by +2 meV when squeezed and by −1 meV when stretched, so dE/d ln V is −0.07 eV and dE/dP is 0.6 meV per GPa.", "The least direct gap changes by +2 meV when squeezed and by −1 meV when stretched, so its dE/d ln V is −0.09 eV and its dE/dP is 0.8 meV per GPa.", "The integral of the spin density's size, which is 0.13 μB per atom, changes by −1.74% when squeezed and by +1.80% when stretched, so d ln m/d ln V is 0.89. The net moment doesn't change.", "A slope of under 1 eV in the volume is within the method's error, so even its sign is unsure.", "The remaining notes are on the crystal's structure and ground state.", "The crystal's relaxation began in space group R-3c with 22 atoms in the primitive cell, and didn't keep that symmetry.", "The magnetic order is undecided, since the lowest states are too close to rank with confidence.", "The gap depends on the order: in r²SCAN+U and on the same k-points, another state, with opposed spins and no net moment, has a gap that is 0.09 eV wider."]}, "run_times": {"this_property": ["r²SCAN+U relaxation in a fixed cell, 7 runs (88 atoms, 40 k-points, spin-polarised): from 2.8 min (1 step) to 8.1 min (5 steps) on 16 vCPUs (AMD EPYC), summing to 42 min.", "r²SCAN+U single point, 3 runs (22 atoms, 128 k-points, spin-polarised): 16 to 25 s each on 16 vCPUs (AMD EPYC), summing to 59 s.", "r²SCAN+U single point with band energies, 3 runs (22 atoms, 128 k-points, spin-polarised): from 28 s (bands at 60 k-points) to 34 s (bands at 62 k-points) on 16 vCPUs (AMD EPYC), summing to 91 s.", "Together these used 12 vCPU-hours."]}}